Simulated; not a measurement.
{"formula": "Li2CrF6", "space_group": "P2_1/c", "property": "a calculation that gave no result", "of": {"calculation": "magnetocrystalline anisotropy", "settings": {"functional": "r2SCAN", "self-consistent": false}}, "method": {"name": "magnetocrystalline anisotropy, for the crystal as relaxed in r²SCAN+U (U = 1 eV on Cr)", "program": "dft"}, "notes": ["The remaining notes are on the crystal's structure and ground state.", "In our tests on five chlorides and bromides, the gap in r²SCAN with a U was up to 1.5 eV too narrow. We have tested no fluoride, whose gap may be several eV too narrow.", "r²SCAN+U can choose the wrong magnetic order, or give one to a crystal that really has none."], "caution": "The crystal's structure or ground state is in some doubt; see the notes after the results.", "structure": {"cell": {"a": 4.56, "b": 4.562, "c": 9.878, "beta": 116.67}, "sites": [["Li", "4e", 0.3462, -0.0015, 0.3348], ["Cr", "2a", 0, 0, 0], ["F", "4e", 0.0428, 0.6919, 0.349], ["F", "4e", 0.2799, 0.2185, 0.4988], ["F", "4e", 0.348, 0.6941, 0.655]], "relaxed_in": "r²SCAN+U (U = 1 eV on Cr)", "starting_structure": "a calculated one from the Materials Project"}, "ground_state": {"method": "r²SCAN+U", "program": "dft", "energy_above_hull_meV_per_atom": 0, "magnetic_order": "ferromagnetic", "kind_of_order_is_decided_in_this_method": false}, "notes_on_the_results": {"notes": ["The anisotropy is not settled, since second variation comes out unstable, and self-consistent runs alone aren't made for an order of so low a symmetry. The finest k-mesh has 72 points, with a smearing of 0.05 eV. An unstable response may be the method's fault, or the calculated collinear order may be no minimum.", "The remaining notes are on the crystal's structure and ground state.", "The magnetic order is undecided, since the lowest states are too close to rank with confidence."]}, "run_times": {"this_calculation": ["r²SCAN single point with force-theorem magnetic anisotropy, stopped by an error, 3 runs (18 atoms, 60 k-points, spin-polarised): 22 to 51 s each on 16 vCPUs (AMD EPYC), summing to 1.7 min.", "r²SCAN single point, 2 runs (18 atoms, spin-polarised): 34 s (72 k-points) and 40 s (60 k-points) on 4 vCPUs (AMD EPYC).", "pymatgen, Ewald sums of magnetic dipoles: 1 s on 4 vCPUs (AMD EPYC).", "Together these used 32 vCPU-minutes."]}}